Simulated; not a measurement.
{"material": "amorphous Ge₄₀Ti₂₇Ga₂₅Ta₈ oxide", "family": "optical oxide films and glasses", "design": {"base": "Ge", "second": "Ga", "second_percent": 25, "third": "Ta", "third_percent": 8, "fourth": "Ti", "fourth_percent": 27}, "nominal_atomic_percent": {"Ga": 8.58, "Ge": 13.72, "O": 65.69, "Ta": 2.74, "Ti": 9.26}, "method": "One cell of this glass, which learned potentials quenched from the melt and DFT then relaxed. One cell's values scatter about the glass's. Springs kept the hot anions from pairing. So fast a quench leaves more disorder than a real glass has, and the composition may really crystallise or unmix. VASP then calculated the cells in r²SCAN+rVV10 at one k-point, without spin. A cell counts as relaxed if no force is over 0.15 eV/Å. A learned potential proposes how the ions follow a strain or a field, and directions in which it slides are pinned. That can leave one cell's modulus a fifth too high. The moduli are Voigt's averages, an upper bound. Neighbours are counted within 1.32 times the cation's usual distance to its three nearest anions, and their means are over the cations. The mean bond length averages each kind of bond's median. The formation energy is from the elements' crystals and molecules, whose runs had their own cutoff and k-meshes, with no correction. The electrons' responses are plain r²SCAN's. The spectrum is of independent electrons on a finer mesh, with the empty bands raised by HSE06's shift. Tauc's line is fitted where α is 30,000 to 200,000 per cm, and no gap is given where it ends well below the cells' lowest transitions. The index is at 633 nm, from ε∞ in a finite field, with that spectrum's dispersion.", "check_against_measurements": {"summary": "Against measurements on dense films and bulk glasses of oxides and oxynitrides, this method's mean error, and its root-mean-square error in a change, were: density 1% low and 5% (45 cases); Young's modulus 18% low and 21% (29 cases); index 1% high and 3% (34 cases); dielectric constant κ 3% low and 37% (76 cases); Tauc gap 13% low and 23% (31 cases, and 1 with no value). Over amorphous materials of all sorts, they were 1% high and 2% for 50 bond lengths, and 1% high and 13% for 53 coordination numbers. No formation energy or thermal conductivity was compared.", "properties": {"density": {"bar": "met", "least_change_taken_as_resolved": "12%"}, "Young's modulus": {"bar": "missed, with an error in a change of 21% (23% among films), against a bar of 11% and 64% for predicting no change", "least_change_taken_as_resolved": "26%"}, "refractive index": {"bar": "missed, with an error in a change of 4.1% among films, against a bar of 3.5% and 19% for predicting no change", "least_change_taken_as_resolved": "7%"}, "dielectric constant κ": {"bar": "missed, with an error in a change of 37% (45% among films), against a bar of 15% and 90% for predicting no change", "least_change_taken_as_resolved": "57%"}, "Tauc gap": {"bar": "missed, with an error in a change of 23%, against a bar of 9% and 39% for predicting no change", "least_change_taken_as_resolved": "26%"}, "mean bond length": {"bar": "missed, with an error in a change of 2.7% among films, against a bar of 2% and 22% for predicting no change", "least_change_taken_as_resolved": "4%"}, "mean coordination number": {"bar": "missed, with an error in a change of 13% (15% among films), against a bar of 10% and 69% for predicting no change", "least_change_taken_as_resolved": "17%"}}}, "atoms_in_the_cell": {"Ga": 9, "Ge": 14, "O": 67, "Ta": 3, "Ti": 9}, "density_g_per_cm3": 4.604, "youngs_modulus_gpa": 77.847, "mean_coordination": 4.771, "mean_bond_length_angstrom": 1.863, "formation_energy_ev_per_atom": -2.287, "static_dielectric_constant": 12.193, "refractive_index": 1.939, "tauc_gap_ev": 4.63, "bulk_modulus_gpa": 59.635, "shear_modulus_gpa": 30.351, "electronic_dielectric_constant": 3.624, "hse06_gap_between_levels_at_gamma_ev": 3.446, "failures": [], "structure_from_the_learned_potential": {"cubic_cell_side_angstrom": 11.092, "positions_angstrom": {"Ga": [[2.076, 6.928, 2.34], [8.399, 2.394, 8.002], [6.966, 1.184, 1.514], [6.185, 10.228, 3.905], [5.969, 6.929, 2.816], [7.694, 9.474, 1.001], [0.773, 7.021, 9.036], [2.947, 5.364, 10.887], [3.532, 9.343, 3.875]], "Ge": [[5.311, 4.369, 9.4], [7.069, 1.865, 4.547], [10.948, 2.096, 6.68], [2.179, 6.293, 5.085], [4.158, 2.376, 0.679], [2.72, 8.64, 11.084], [0.392, 3.862, 9.268], [4.906, 10.764, 11.027], [10.07, 6.28, 4.878], [1.284, 0.308, 10.929], [9.39, 9.362, 3.841], [2.322, 1.903, 8.2], [5.582, 1.25, 8.368], [0.826, 0.127, 3.074]], "O": [[4.688, 10.329, 4.88], [4.839, 8.12, 8.026], [1.732, 9.84, 10.299], [9.316, 1.415, 6.551], [9.133, 6.487, 6.325], [3.961, 3.513, 4.657], [1.908, 3.625, 8.271], [3.004, 2.808, 1.927], [9.448, 7.536, 3.666], [11.03, 3.334, 2.258], [0.455, 6.263, 1.747], [7.097, 7.687, 1.435], [9.874, 4.961, 3.824], [6.354, 3.177, 5.458], [2.177, 7.179, 7.868], [1.34, 4.476, 10.874], [6.488, 4.905, 10.603], [2.51, 8.599, 1.71], [6.048, 10.414, 1.241], [8.555, 2.515, 3.927], [0.876, 0.829, 1.441], [10.435, 3.216, 10.711], [2.362, 10.719, 3.595], [8.48, 0.236, 1.008], [8.388, 1.634, 9.678], [7.333, 0.223, 5.112], [4.387, 9.045, 10.737], [3.388, 5.777, 1.538], [7.73, 9.318, 10.125], [2.05, 7.102, 10.525], [3.939, 1.455, 7.766], [9.135, 5.38, 0.778], [4.983, 5.576, 3.738], [10.564, 0.119, 10.493], [7.284, 7.109, 8.529], [10.628, 8.292, 9.317], [3.421, 0.633, 0.309], [3.551, 5.842, 6.075], [10.917, 5.481, 8.983], [9.402, 9.672, 5.535], [7.837, 9.686, 3.074], [7.037, 1.121, 7.427], [9.384, 8.419, 0.934], [8.109, 4.169, 7.736], [5.352, 3.688, 1.768], [6.161, 1.213, 3.16], [6.009, 2.821, 8.974], [4.116, 5.785, 9.517], [8.037, 2.77, 1.117], [11.028, 3.448, 5.603], [7.042, 9.511, 7.233], [7.286, 5.581, 2.497], [1.304, 1.161, 6.958], [6.606, 5.968, 5.589], [10.807, 9.836, 2.991], [5.524, 10.84, 9.325], [0.553, 6.564, 5.618], [3.921, 3.6, 10.488], [0.031, 1.34, 4.048], [5.464, 5.07, 7.626], [1.632, 1.599, 9.794], [5.214, 8.495, 3.273], [10.45, 2.791, 8.244], [2.126, 5.218, 3.673], [2.513, 7.718, 4.082], [5.653, 1.542, 0.221], [9.358, 10.39, 8.192]], "Ta": [[10.892, 4.65, 1.022], [3.742, 4.244, 2.982], [7.593, 5.843, 7.195]], "Ti": [[7.066, 4.345, 1.143], [8.806, 6.971, 1.773], [10.276, 3.032, 3.961], [9.632, 9.637, 9.774], [3.868, 6.664, 7.84], [8.385, 10.697, 6.677], [5.256, 4.659, 5.535], [6.464, 8.791, 8.696], [9.363, 1.596, 11.061]]}}, "structure_relaxed_by_dft": {"cubic_cell_side_angstrom": 10.999, "positions_angstrom": {"Ga": [[1.972, 6.879, 2.366], [8.522, 2.334, 7.898], [6.902, 1.128, 1.516], [6.097, 10.107, 3.902], [5.886, 6.873, 2.778], [7.648, 9.351, 0.998], [0.73, 6.93, 8.899], [2.909, 5.329, 10.803], [3.471, 9.298, 3.937]], "Ge": [[5.259, 4.325, 9.341], [6.986, 1.821, 4.528], [10.963, 1.965, 6.318], [2.133, 6.292, 5.137], [4.121, 2.381, 0.707], [2.63, 8.563, 10.993], [0.445, 3.74, 9.084], [4.848, 10.65, 10.934], [9.948, 6.298, 4.93], [1.343, 0.367, 10.857], [9.335, 9.324, 3.799], [2.367, 1.876, 8.031], [5.614, 1.232, 8.292], [0.837, 0.242, 3.099]], "O": [[4.657, 10.204, 4.983], [4.796, 8.122, 7.934], [1.701, 9.787, 10.179], [9.279, 1.381, 6.341], [9.006, 6.556, 6.355], [3.851, 3.49, 4.688], [1.994, 3.612, 8.1], [2.914, 2.799, 1.924], [9.446, 7.508, 3.655], [10.864, 3.32, 2.216], [0.371, 6.171, 1.71], [7.021, 7.576, 1.401], [9.661, 4.999, 3.841], [6.284, 3.129, 5.445], [2.152, 7.172, 7.762], [1.342, 4.376, 10.728], [6.422, 4.881, 10.553], [2.37, 8.545, 1.706], [5.996, 10.291, 1.236], [8.437, 2.489, 3.823], [0.84, 0.924, 1.452], [10.326, 3.145, 10.526], [2.388, 10.721, 3.561], [8.435, 0.19, 1.041], [8.348, 1.548, 9.58], [7.298, 0.174, 5.053], [4.314, 8.938, 10.67], [3.317, 5.746, 1.559], [7.714, 9.27, 10.03], [1.968, 7.024, 10.419], [3.989, 1.406, 7.643], [8.989, 5.289, 0.737], [4.922, 5.513, 3.714], [10.517, 0.129, 10.437], [7.172, 7.005, 8.566], [10.485, 8.182, 9.224], [3.338, 0.63, 0.313], [3.561, 5.832, 6.041], [10.815, 5.366, 8.874], [9.433, 9.584, 5.498], [7.748, 9.534, 3.072], [7.07, 1.099, 7.355], [9.324, 8.294, 0.977], [8.108, 4.109, 7.676], [5.268, 3.629, 1.771], [6.05, 1.162, 3.151], [5.996, 2.789, 8.944], [4.099, 5.784, 9.456], [7.947, 2.72, 1.098], [10.917, 3.532, 5.523], [7.071, 9.358, 7.151], [7.23, 5.513, 2.532], [1.429, 1.108, 6.747], [6.564, 5.91, 5.549], [10.699, 9.892, 2.922], [5.504, 10.714, 9.238], [0.511, 6.492, 5.708], [3.874, 3.571, 10.395], [0.096, 1.412, 4.221], [5.438, 5.014, 7.577], [1.626, 1.614, 9.627], [5.101, 8.439, 3.229], [10.491, 2.643, 8.015], [2.04, 5.235, 3.694], [2.394, 7.724, 4.124], [5.574, 1.485, 0.222], [9.404, 10.387, 8.096]], "Ta": [[10.764, 4.579, 0.9], [3.635, 4.214, 3.007], [7.503, 5.773, 7.203]], "Ti": [[6.999, 4.296, 1.16], [8.746, 6.845, 1.798], [10.104, 3.157, 3.911], [9.589, 9.601, 9.666], [3.846, 6.659, 7.794], [8.371, 10.595, 6.607], [5.204, 4.625, 5.509], [6.433, 8.73, 8.63], [9.302, 1.552, 10.984]]}}, "run_times": ["melt and quench on the learned potential PET-MAD-S 1.6 (with VASP's single points, to correct its pressure), 6 runs (99 to 102 atoms): 7,697 to 10,318 s each on 4 vCPUs (AMD EPYC).", "r²SCAN+rVV10 relaxation in VASP, 6 runs (99 to 102 atoms): 805 to 11,135 s each on 16 vCPUs (AMD EPYC, Intel Xeon).", "r²SCAN response to a field in VASP, 4 runs (99 to 102 atoms): 2,463 to 4,015 s each on 16 vCPUs (AMD EPYC).", "r²SCAN+rVV10 force constants in VASP, 4 runs (99 to 102 atoms): 1,608 to 2,394 s each on 16 vCPUs (AMD EPYC).", "r²SCAN+rVV10 elastic constants in VASP, 6 runs (99 to 102 atoms): 2,189 to 4,981 s each on 16 vCPUs (AMD EPYC).", "HSE06 levels in VASP, 4 runs (99 to 102 atoms): 371 to 542 s each on 16 vCPUs (AMD EPYC).", "r²SCAN optical spectrum in VASP, 4 runs (99 to 102 atoms): 677 to 1,607 s each on 16 vCPUs (AMD EPYC, Intel Xeon)."]}